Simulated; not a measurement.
{"material": "amorphous SiO₂/largely crystalline HfO₂ with an oxide layer of 75% Pr and 25% Ba", "family": "dipole layers between amorphous silica and largely crystalline hafnia", "design": {"dopant": "Ba", "codopant": "Pr", "share": 75}, "added_cations_1e14_per_cm2": {"Ba": 1.81, "Pr": 5.44}, "method": "Learned potentials made this structure. NEP89 quenched the two films, and PET-MAD relaxed them, and then, with every mass set to 25 u, melted the middle of the stack at 5000 K, held it at 3200 K for 4.5 ps, cooled it to 1400 K in 9 ps and then to 100 K, and relaxed it. r²SCAN in our DFT code at 500 eV (PAW, Γ point, dipole correction) then relaxed it for up to 12 steps, towards 0.12 eV/Å. Atoms tagged 0 stayed where the potentials put them, and those tagged 2 moved as one body. The undoped stacks' and crystalline oxides' values were calculated beforehand in our DFT code, with the same PAW files. A threshold shift is the vacuum step of a blank, which is the same stack with a layer of HfO₂, less this stack's. The learned potential is poor for open 4f shells, so it melted La in place of Pr, and only the DFT relaxation tells the two apart. There Pr is trivalent, with its 4f electrons held in the core, so their levels are left out of the gap.", "check_against_measurements": "This method missed its check: for six elements, differences between mean shifts were 0.32 V off, where 0.25 was allowed and predicting no change gives 0.44. That supports a large change's direction, and not its size. The other quantities are unchecked. No measured shift was compared for Ba. No measured shift was compared for Pr.", "limits": "There is no silicon channel, gate metal or fixed charge, and the layer was put at the interface by hand. The potentials have no explicit long-range electrostatics. PET-MAD's energies favour large dipoles more than r²SCAN's do, so it probably exaggerates differences between layers. The slab's free faces can set its gap. The melt's height is fixed by an assumed volume for each oxide, which the added thickness mostly repeats.", "note": "This is one small glass. Its step scatters from glass to glass by 0.6 to 1.2 V, depending on the layer, so only the mean of many is a prediction. A state's shares are as our DFT code divides it among the atoms, and another division would give other shares.", "caution": "Some of these results are doubtful; see the notes after them.", "zero_of_the_shifts": "The blank only adds HfO₂ to HfO₂, which should shift nothing, yet its vacuum step lies 0.26 ± 0.05 V from that of the stack with no layer, for an unknown cause. So the zero of these shifts is unsure by about that much, and those from the blank were mostly more negative than the measured ones.", "threshold_shift_of_all_cells_V": {"mean": -0.905, "standard_error": 0.081, "cells": 128, "mean_from_the_stack_with_no_layer": -0.641}, "r2SCAN": {"vacuum_step_hafnia_less_silica_eV": -1.906, "slab_gap_eV": 3.307, "highest_filled_state_shares": {"Si": 0.04, "O": 0.93, "Hf": 0.0, "Pr": 0.0, "Ba": 0.02}, "lowest_empty_state_shares": {"Si": 0.0, "O": 0.4, "Hf": 0.6, "Pr": 0.0, "Ba": 0.0}, "threshold_shift_V": 0.51, "largest_force_left_eV_per_angstrom": 0.098, "dopants": {"Ba": {"effective_coordination_number": 4.93, "oxygen_bond_angstrom": 2.664, "share_of_its_oxygens_on_Si": 0.56, "share_of_its_oxygens_on_Hf": 0.33}, "Pr": {"effective_coordination_number": 4.71, "oxygen_bond_angstrom": 2.341, "share_of_its_oxygens_on_Si": 0.47, "share_of_its_oxygens_on_Hf": 0.42}}, "Si_O_Si_bridges": 42, "oxygens_on_one_Si": 12, "O_O_bonds": 0}, "structure_from_the_learned_potentials": {"cell_angstrom": [10.5, 10.5, 30.0], "elements": "Si O O Si O O O O O O O O O O Si O O O O Si O Si O Si O O O Si O O Si O Si Si O O O O O Si O O Si Si Si Si Si O O O O O O Si Si O O O Si Si Si Si O O O O O O Si Si O O O O Hf O O Hf Hf O O Hf O O O O O Hf Hf O O Hf Hf O O Hf O O O O O Hf O O O Hf Hf Hf O O Hf O O O Hf O O O O O O O O Hf O Hf Hf Hf Hf O O O O O O O O Hf Hf Hf Hf O O O O O Pr O Pr O O Pr O Ba Pr Pr O O Pr O O O Ba", "tags": "1001111100110100100000001010110110011001000101000001100100111100111110012212212222211111122211212111212122211212122211221122112121112212122211111111111111111111111", "positions_angstrom": [[5.473, 5.379, 10.126], [6.033, 1.217, 6.526], [3.886, 8.082, 8.842], [3.4, 3.576, 10.901], [3.828, 1.13, 14.806], [0.973, 5.811, 12.08], [8.015, 9.774, 10.402], [4.946, 3.883, 10.549], [4.447, 2.524, 8.252], [1.002, 2.716, 5.489], [1.327, 1.039, 14.197], [6.616, 0.015, 12.549], [8.086, 0.843, 8.212], [1.68, 7.44, 10.062], [3.244, 1.565, 8.782], [6.092, 9.52, 8.058], [0.037, 4.446, 14.133], [9.304, 9.105, 8.26], [6.905, 5.936, 6.254], [1.547, 9.244, 6.093], [5.449, 5.414, 8.505], [9.769, 4.477, 8.722], [0.288, 3.91, 7.621], [2.596, 6.413, 6.216], [6.398, 2.496, 13.836], [10.462, 9.365, 5.814], [9.893, 0.971, 10.086], [6.982, 0.121, 7.228], [3.18, 3.587, 12.477], [2.466, 4.738, 10.19], [2.14, 1.703, 6.104], [8.201, 1.968, 11.859], [7.324, 6.283, 12.087], [4.805, 9.402, 9.029], [7.857, 9.764, 6.16], [8.994, 3.312, 9.535], [7.214, 7.935, 11.981], [8.753, 5.523, 8.031], [1.642, 5.239, 5.618], [2.552, 0.139, 14.775], [5.622, 3.816, 6.353], [9.032, 7.354, 6.197], [8.516, 5.862, 6.467], [7.355, 1.389, 13.13], [4.952, 2.414, 6.702], [2.417, 1.265, 17.412], [9.152, 8.893, 6.625], [4.192, 6.049, 6.196], [2.104, 0.169, 5.552], [2.278, 7.878, 5.511], [9.487, 4.816, 5.606], [2.928, 2.117, 10.262], [2.116, 10.467, 16.449], [5.515, 5.344, 6.869], [2.284, 7.912, 8.593], [5.386, 9.402, 10.56], [2.138, 6.531, 7.771], [2.01, 1.713, 7.74], [8.925, 10.41, 9.249], [1.357, 5.866, 10.47], [10.218, 4.831, 12.584], [9.369, 2.386, 10.815], [3.814, 0.082, 8.62], [1.738, 9.137, 7.696], [10.493, 5.445, 9.77], [8.179, 0.82, 14.444], [7.026, 5.568, 10.663], [10.264, 6.692, 17.03], [6.809, 9.388, 11.381], [0.465, 4.179, 6.031], [3.65, 2.209, 5.754], [3.801, 4.921, 18.764], [7.317, 10.057, 24.445], [2.069, 3.046, 24.462], [7.659, 8.255, 20.466], [2.069, 10.05, 24.45], [4.512, 6.543, 24.511], [2.413, 8.318, 20.37], [5.941, 3.046, 22.971], [9.756, 3.05, 24.508], [7.316, 3.053, 24.438], [0.696, 10.051, 22.978], [9.758, 6.553, 24.502], [5.46, 3.209, 16.883], [8.784, 6.514, 20.658], [8.74, 10.008, 20.598], [7.25, 6.265, 16.111], [5.121, 3.184, 18.886], [7.636, 4.814, 20.395], [2.068, 6.553, 24.461], [4.512, 3.041, 24.506], [0.698, 3.052, 22.987], [2.396, 4.755, 20.326], [3.862, 1.126, 18.15], [10.081, 4.801, 22.693], [5.154, 9.936, 18.921], [2.105, 8.298, 22.498], [0.989, 10.08, 20.816], [6.217, 9.972, 20.734], [3.517, 5.523, 15.016], [7.353, 8.3, 22.493], [10.26, 6.533, 19.138], [10.08, 8.302, 22.687], [1.017, 6.562, 20.814], [2.108, 4.803, 22.505], [8.611, 8.301, 24.075], [3.361, 1.293, 24.084], [7.655, 1.316, 20.369], [3.512, 6.557, 20.687], [7.355, 4.808, 22.489], [2.374, 1.261, 20.462], [4.512, 10.043, 24.509], [9.669, 9.879, 17.054], [9.758, 10.051, 24.501], [8.608, 1.301, 24.072], [7.352, 1.302, 22.487], [3.52, 2.911, 20.245], [6.222, 6.549, 20.902], [10.08, 1.304, 22.688], [4.825, 1.294, 22.687], [3.541, 10.107, 20.347], [6.282, 1.314, 18.867], [4.83, 4.797, 22.696], [3.36, 8.293, 24.084], [5.894, 9.75, 17.001], [4.97, 6.518, 19.304], [8.608, 4.801, 24.076], [10.156, 9.967, 19.073], [5.942, 10.047, 22.976], [1.001, 2.973, 20.76], [1.297, 1.122, 18.655], [1.02, 4.813, 18.888], [2.105, 1.306, 22.499], [4.828, 8.295, 22.693], [8.998, 8.227, 18.882], [7.318, 6.552, 24.454], [6.224, 3.09, 20.766], [0.699, 6.552, 22.984], [5.947, 6.547, 22.981], [3.364, 4.794, 24.089], [10.149, 3.151, 19.025], [6.39, 8.095, 18.866], [2.711, 9.118, 14.352], [8.828, 5.7, 12.53], [6.271, 5.942, 13.248], [10.3, 3.396, 11.741], [2.31, 3.458, 14.469], [6.294, 4.913, 18.89], [10.075, 1.126, 15.714], [1.077, 8.312, 18.872], [8.752, 3.111, 20.554], [9.197, 5.012, 16.117], [4.596, 6.485, 10.816], [3.71, 7.218, 12.823], [5.832, 1.233, 15.85], [7.793, 8.339, 16.839], [3.841, 8.182, 18.694], [9.799, 3.0, 17.01], [5.649, 4.82, 15.075], [2.108, 2.615, 16.661], [9.207, 1.291, 18.978], [8.997, 4.871, 18.734], [2.214, 7.612, 16.5]]}, "structure_after_r2SCAN": {"cell_angstrom": [10.5, 10.5, 30.0], "elements": "Si O O Si O O O O O O O O O O Si O O O O Si O Si O Si O O O Si O O Si O Si Si O O O O O Si O O Si Si Si Si Si O O O O O O Si Si O O O Si Si Si Si O O O O O O Si Si O O O O Hf O O Hf Hf O O Hf O O O O O Hf Hf O O Hf Hf O O Hf O O O O O Hf O O O Hf Hf Hf O O Hf O O O Hf O O O O O O O O Hf O Hf Hf Hf Hf O O O O O O O O Hf Hf Hf Hf O O O O O Pr O Pr O O Pr O Ba Pr Pr O O Pr O O O Ba", "tags": "1001111100110100100000001010110110011001000101000001100100111100111110012212212222211111122211212111212122211212122211221122112121112212122211111111111111111111111", "positions_angstrom": [[5.547, 5.367, 10.114], [6.033, 1.217, 6.526], [3.886, 8.082, 8.842], [3.402, 3.577, 10.919], [3.828, 0.585, 14.475], [0.918, 5.785, 12.082], [8.032, 9.696, 10.402], [4.942, 3.905, 10.565], [4.447, 2.524, 8.252], [1.002, 2.716, 5.489], [1.279, 0.654, 13.992], [6.677, -0.152, 12.567], [8.086, 0.843, 8.212], [1.656, 7.442, 10.056], [3.244, 1.565, 8.782], [6.092, 9.52, 8.058], [0.099, 4.262, 14.087], [9.304, 9.105, 8.26], [6.905, 5.936, 6.254], [1.547, 9.244, 6.093], [5.449, 5.414, 8.505], [9.769, 4.477, 8.722], [0.288, 3.91, 7.621], [2.596, 6.413, 6.216], [6.278, 2.273, 13.715], [10.462, 9.365, 5.814], [9.888, 0.934, 10.076], [6.982, 0.121, 7.228], [3.202, 3.581, 12.5], [2.51, 4.816, 10.268], [2.14, 1.703, 6.104], [8.148, 1.932, 11.781], [7.315, 6.149, 12.102], [4.805, 9.402, 9.029], [7.857, 9.764, 6.16], [8.988, 3.291, 9.498], [7.256, 7.809, 11.99], [8.753, 5.523, 8.031], [1.642, 5.239, 5.618], [2.501, -0.326, 14.463], [5.622, 3.816, 6.353], [9.032, 7.354, 6.197], [8.516, 5.862, 6.467], [7.353, 1.28, 13.037], [4.952, 2.414, 6.702], [2.546, 0.645, 17.167], [9.152, 8.893, 6.625], [4.192, 6.049, 6.196], [2.104, 0.169, 5.552], [2.278, 7.878, 5.511], [9.487, 4.816, 5.606], [2.91, 2.147, 10.252], [2.083, 9.952, 16.136], [5.515, 5.344, 6.869], [2.284, 7.912, 8.593], [5.416, 9.38, 10.543], [2.138, 6.531, 7.771], [2.01, 1.713, 7.74], [8.906, 10.383, 9.248], [1.326, 5.885, 10.48], [10.22, 4.741, 12.575], [9.349, 2.35, 10.765], [3.814, 0.082, 8.62], [1.738, 9.137, 7.696], [10.489, 5.424, 9.779], [8.204, 0.801, 14.365], [7.106, 5.432, 10.658], [10.265, 5.994, 16.847], [6.823, 9.25, 11.36], [0.465, 4.179, 6.031], [3.65, 2.209, 5.754], [3.931, 4.202, 18.575], [7.457, 9.333, 24.22], [2.209, 2.322, 24.237], [7.754, 7.551, 20.239], [2.209, 9.326, 24.225], [4.652, 5.819, 24.286], [2.539, 7.612, 20.12], [6.081, 2.322, 22.746], [9.896, 2.326, 24.283], [7.456, 2.329, 24.213], [0.836, 9.327, 22.754], [9.898, 5.829, 24.277], [5.619, 2.574, 16.668], [8.897, 5.798, 20.443], [8.857, 9.309, 20.375], [7.216, 5.523, 16.013], [5.258, 2.497, 18.646], [7.761, 4.088, 20.177], [2.209, 5.829, 24.236], [4.652, 2.316, 24.281], [0.838, 2.328, 22.762], [2.527, 4.042, 20.094], [4.029, 0.336, 17.763], [10.222, 4.076, 22.468], [5.28, 9.243, 18.647], [2.245, 7.574, 22.274], [1.11, 9.358, 20.585], [6.331, 9.252, 20.505], [3.424, 4.975, 15.06], [7.493, 7.576, 22.269], [10.357, 5.817, 18.931], [10.22, 7.578, 22.462], [1.147, 5.856, 20.594], [2.248, 4.079, 22.281], [8.751, 7.577, 23.851], [3.501, 0.569, 23.859], [7.78, 0.607, 20.134], [3.636, 5.856, 20.462], [7.495, 4.084, 22.264], [2.482, 0.542, 20.248], [4.652, 9.319, 24.284], [9.783, 9.102, 16.816], [9.898, 9.327, 24.276], [8.748, 0.577, 23.848], [7.492, 0.577, 22.262], [3.637, 2.153, 19.963], [6.338, 5.85, 20.673], [10.22, 0.58, 22.464], [4.965, 0.57, 22.462], [3.661, 9.419, 20.073], [6.394, 0.616, 18.654], [4.97, 4.073, 22.471], [3.501, 7.569, 23.859], [6.074, 9.107, 16.726], [5.078, 5.816, 19.066], [8.748, 4.076, 23.851], [10.257, 9.244, 18.843], [6.083, 9.322, 22.751], [1.129, 2.26, 20.552], [1.449, 0.447, 18.426], [1.141, 4.113, 18.688], [2.245, 0.581, 22.274], [4.969, 7.57, 22.468], [9.099, 7.521, 18.691], [7.458, 5.828, 24.23], [6.353, 2.378, 20.557], [0.839, 5.827, 22.759], [6.087, 5.823, 22.756], [3.504, 4.07, 23.864], [10.3, 2.434, 18.818], [6.493, 7.404, 18.626], [2.566, 8.655, 14.004], [8.82, 5.579, 12.598], [6.244, 5.742, 13.223], [10.296, 3.33, 11.7], [2.184, 3.042, 14.426], [6.42, 4.208, 18.689], [10.1, 0.443, 15.566], [1.178, 7.594, 18.647], [8.883, 2.38, 20.338], [9.15, 4.294, 16.004], [4.803, 6.568, 10.8], [3.62, 6.664, 12.789], [5.797, 0.62, 15.577], [7.871, 7.609, 16.656], [3.943, 7.48, 18.454], [10.066, 2.336, 16.791], [5.586, 4.276, 14.871], [2.393, 2.087, 16.558], [9.325, 0.579, 18.708], [9.114, 4.13, 18.531], [2.105, 7.063, 16.195]]}, "notes_on_the_results": {"known_limit": "Where our DFT code holds a lanthanide's 4f shell in the core, it uses pslibrary's PAW files with an added f projector. That projector was set by agreement with VASP, so a repeat in VASP isn't wholly independent. "}, "run_times": ["melt and quench of 2 cells with the learned potential PET-MAD, 64 runs (163 atoms): 4,009 to 5,451 s each on 4 vCPUs (AMD EPYC).", "r²SCAN relaxation in our DFT code, 128 runs (163 atoms): 138 to 1,197 s each on 16 vCPUs (AMD EPYC, Intel Xeon).", "HSE06 single point in our DFT code, 4 runs (163 atoms): 580 to 788 s each on 16 vCPUs (AMD EPYC)."]}